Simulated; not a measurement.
{"formula": "UZrN2", "space_group": "R-3m", "property": "magnetic ground state among collinear orders", "method": {"name": "r²SCAN", "program": "dft", "known_error": "On compounds of Ce, Yb and the actinides in our tests, it told rightly whether a magnet has a net moment or is an antiferromagnet in 29 of 41, and gave moments to 30 of 43 that have no magnetic order. Its competing phases and elements may have used any of our builds. Put on one zero, their energies agreed within 0.13 meV per atom in nine of ten, but about one magnetic run in fifty ended in another state."}, "notes": ["The moments are spins alone, and a site's is that within a sphere whose radius is about 0.4 of its atom's shortest bond.", "The values with spin–orbit coupling rest on a further run, with no atom moved and the spins started along c. All the others leave it out. A small change in an actinide's spin doesn't show that the coupling matters little.", "The polarisation is averaged over about 0.1 eV.", "A partly filled 5f shell has several states in r²SCAN, and a calculation can end in one that is up to 0.1 eV per atom above the lowest, with another gap and another ranking of the magnetic orders. In our tests, r²SCAN's volumes for metals with moments on uranium ran from 4% too small to 7% too large. In our tests against measurement, r²SCAN bound U₂N₃ too strongly, by 0.12 to 0.15 eV per atom, though it had UN's formation energy right.", "The moments on uranium are the spins alone, without the orbital moment, which opposes the spin and is usually as large or larger. The real moments on uranium, and their order, may be quite different, and in many such metals they vanish.", "DFT can miss strong correlation in the 5f bands of uranium, so the real states at the Fermi level may be quite different.", "r²SCAN can give a metal moments that are too large, or that the real one lacks, and can choose the wrong order."], "caution": "Some of these results are doubtful; see the notes after them.", "structure": {"cell": {"a": 3.292, "c": 17.063}, "sites": [["U", "3a", 0, 0, 0], ["Zr", "3b", 0, 0, 0.5], ["N", "6c", 0, 0, 0.2418]], "relaxed_in": "r²SCAN", "starting_structure": "a calculated one from the Materials Project"}, "values": {"magnetic_order": "ferromagnetic", "kind_of_order_is_decided_in_this_method": true, "net_moment_μB_per_formula_unit": 2.12, "magnetisation_T": 0.46, "site_moments_μB": {"U": 1.64, "N": -0.05}, "spin_polarisation_at_fermi_level_percent": 11, "with_spin_orbit": {"sizes_of_spin_moments_μB": {"U": 1.51}, "net_spin_moment_μB_per_formula_unit": 1.98}, "without_it_on_the_same_k_points": {"sizes_of_spin_moments_μB": {"U": 1.63}, "net_spin_moment_μB_per_formula_unit": 2.1}, "list_of_orders": [{"order": "parallel spins", "energy_meV_per_magnetic_atom": 0}, {"order": "spins opposed in none of the U–U pairs at 3.30 Å, none at 5.71 Å and all at 5.99 Å", "energy_meV_per_magnetic_atom": 13.2}, {"order": "spins opposed in 1/3 of the U–U pairs at 3.30 Å, 2/3 at 5.71 Å and 1/6 at 5.99 Å", "energy_meV_per_magnetic_atom": 87}, {"order": "spins opposed in 2/3 of the U–U pairs at 3.30 Å, 2/3 at 5.71 Å and 1/3 at 5.99 Å", "energy_meV_per_magnetic_atom": 158}]}, "ground_state": {"method": "r²SCAN", "program": "dft", "energy_above_hull_meV_per_atom": 0}, "notes_on_the_results": {"notes": ["By their coarse meshes of k-points, the list's energies can be several meV off.", "Learned potentials relaxed some other structures of this formula and put them higher, and DFT didn't calculate them, so one may still be lower.", "This is the lowest state found from eight collinear starts. The list's distances and energies, per U, are from rougher runs with fewer k-points, on the structure relaxed from parallel spins. With the two compared states relaxed and with the full k-points, the best other state lies 13.0 meV per U higher. The list leaves out further states, from +165 up."]}}